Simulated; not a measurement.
{"formula": "CaRu2O6", "space_group": "P-31m", "property": "surface energy and band edges", "of": {"face": "(1 0 -1 0)", "terminations": ["2 O, with Ru at 0.17 Å beneath it as cut", "2 O, with Ru at 0.17 Å beneath it as cut"]}, "method": {"name": "r²SCAN on a slab", "program": "dft", "known_error": "Magnets with a gap are untested, and on ten faces of other crystals ionisation energies were on average 0.8 eV too low in r²SCAN and 0.4 eV off in HSE06, and up to 1.7 and 1.1 too low."}, "notes": ["The slab was started in the crystal's magnetic order, and no other was tried at the face.", "The band edges are the crystal's own, and leave out the face's states in the gap, which either side may hold.", "The moments are sizes, for each element's outermost atoms, however deep those lie. Each is within a sphere whose radius is about 0.4 of its atom's shortest bond, so a change in that bond at the face changes the value by that alone.", "The cut breaks 15.8 Ru–O (1.94 Å) bonds per nm², for the two new faces together.", "The slab's two sides end in the same planes, but their atoms may lie differently, so its energy and stress are their means, and any pair of numbers has one for each.", "The slab's atoms weren't shaken in DFT, so any distortion that orders the orbitals at the face may have been missed. In our tests with a U on six faces whose ions have a choice of orbitals, shaking lowered two surface energies, by 12 and 23%.", "The slab is bare and stoichiometric. A learned potential (PET-OMat) chose its cut and starting positions, from which r²SCAN relaxed it, with its middle held. A reconstruction may have been missed.", "The remaining notes are on the crystal's structure and ground state.", "r²SCAN can choose the wrong magnetic order, or give one to a crystal that really has none."], "caution": "Some of these results are doubtful; see the notes after them.", "structure": {"cell": {"a": 5.176, "c": 4.906}, "sites": [["Ca", "1a", 0, 0, 0], ["Ru", "2d", "1/3", "2/3", 0.5], ["O", "6k", 0.3713, 0, 0.287]], "relaxed_in": "r²SCAN", "starting_structure": "a calculated one from the Alexandria database", "slab": {"atoms": 90, "thickness_A": 22.4, "surface_cell": {"a": 5.18, "b": 9.81, "gamma": 90.0}}}, "values": {"mean_surface_energy_J_per_m2": 1.3, "ionisation_energy_eV": [6.92, 7.0], "electron_affinity_eV": [5.82, 5.9], "filled_surface_states_above_valence_top_eV": 0.75, "mean_tensile_surface_stress_averaged_over_directions_N_per_m": -0.2, "outer_atoms_move_out_from_slab_middle_A": [{"O": {"least": 0.16, "greatest": 0.92}}, {"O": {"least": 0.05, "greatest": 1.01}}], "moment_within_spheres_of_topmost_atoms_μB": [{"Ru": 0.17}, {"Ru": 0.18}], "their_moment_within_spheres_in_the_crystal_μB": [{"Ru": 1.43}, {"Ru": 1.43}]}, "ground_state": {"method": "r²SCAN", "program": "dft", "energy_above_hull_meV_per_atom": 0, "magnetic_order": "antiferromagnetic"}, "notes_on_the_results": {"notes": ["Relaxing moves O atoms by up to 1.6 Å, so the values are of a face that has rearranged, and may no longer end as it was cut.", "A calculation of the band edges in HSE06 failed.", "The remaining notes are on the crystal's structure and ground state.", "Without a U, the gap in r²SCAN of a compound with moments on an open d shell can be several times too narrow.", "The ground state leaves out spin–orbit coupling, which is strong on Ru, and can change or remove the moments, and with them the order and any gap."]}, "run_times": {"this_property": ["The learned potential PET-OMat, first guess at the structure, which DFT may not use (18 atoms): 7 s on 4 vCPUs (AMD EPYC).", "The learned potential PET-OMat, screening and relaxations of candidate slabs, 4 runs: from 2.4 min (at most 96 atoms, 1 face) to 7.8 min (at most 200 atoms, 4 faces) on 16 vCPUs (AMD EPYC), summing to 20 min.", "r²SCAN single point, 14 runs (spin-polarised, cell with vacuum): from 46 s (72 atoms, 8 k-points) to 10 min (54 atoms, 121 k-points) on 16 vCPUs (AMD EPYC), summing to 38 min.", "r²SCAN single point, 5 runs (spin-polarised): from 8 s (18 atoms, 48 k-points) to 63 s (36 atoms, 96 k-points) on 4 vCPUs (AMD EPYC), summing to 2.9 min.", "r²SCAN relaxation in a fixed cell, 8 runs (spin-polarised, cell with vacuum): from 69 s (54 atoms, 8 k-points, 6 steps) to 8.0 min (108 atoms, 10 k-points, 9 steps) on 16 vCPUs (AMD EPYC), summing to 25 min.", "r²SCAN single point with band energies, 4 runs (spin-polarised, cell with vacuum): from 4.9 min to 10 min (both of those: 108 atoms, 18 k-points, bands at 22 k-points) on 16 vCPUs (AMD EPYC), summing to 28 min.", "r²SCAN single point with band energies (18 atoms, 48 k-points, bands at 1 k-point, spin-polarised): 8 s on 4 vCPUs (AMD EPYC).", "HSE06 single point with band energies (18 atoms, 48 k-points, bands at 2 k-points, spin-polarised): 32 s on 16 vCPUs (AMD EPYC).", "HSE06 single point, 3 runs (72 atoms, 8 k-points, spin-polarised, cell with vacuum): 68 min to 2.0 h each on 32 vCPUs (AMD EPYC), summing to 4.8 h.", "HSE06 single point, unfinished (54 atoms, 8 k-points, spin-polarised, cell with vacuum): 5.0 h on 16 vCPUs (AMD EPYC).", "Together these used 263 vCPU-hours.", "These runs were for 5 cuts of its faces together."]}}